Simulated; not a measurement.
{"material": "amorphous B₀.₉Mg₀.₁O₁.₄₅ on GaN", "family": "amorphous insulators on GaN and silicon carbide", "design": {"channel": "GaN", "host": "B", "guest": "Mg", "share": 0.1, "nitrogen": 0}, "what": "one periodic stack of amorphous B₀.₉Mg₀.₁O₁.₄₅ and GaN(0001), with two interfaces", "formula": "Ga120Mg6B52H18N120O93", "method": "Quenched from the melt with the learned potential PET-MAD, and partly relaxed in r²SCAN with the channel's inner planes held. The barriers use this stack's line-up, HSE06 edges for the channel, and dielectric-dependent PBE0 edges for the vibrating glass. The channel is two mirrored halves, whose backs are capped with hydrogen and face each other across a gap.", "check_against_measurements": {"summary": "Barriers for holes were compared with 18 photoemission values from three groups, mostly of simple oxides on GaN. A change of insulator within one group's values was 0.63 eV off, against 1.03 eV for predicting no change, but among the metal oxides alone it was hardly better than predicting no change. Barriers for electrons failed the same check (1.6 eV off, no better than no change), and oxynitrides, the interface's own dipole and the other properties are unchecked.", "properties": {"barrier for holes": {"bar": "missed, with an error in a change of 0.63 eV, where 0.5 was allowed and predicting no change gives 1.03", "least_change_taken_as_resolved": "0.65 eV"}}, "failed": {"barrier for electrons": "an error in a change of 1.63 eV, against a bar of 0.50 and 1.60 for predicting no change"}}, "known_limit": "Against 12 measured cases on GaN and SiC, ten of this method's conduction edges were within about 0.8 eV, as often high as low. MgO's was about 3 eV too low, and that of an oxide of Al and Ti 1.5 eV too high. So a change in the barrier for electrons between insulators was no better than predicting none.", "caveats": ["By our own rule, a cell is partly crystallised if its cations' strongest Bragg peak is over half a perfect crystal's. Glassy ones have 0.15 to 0.4 of it, and some lie between.", "The hybrid's gaps of these glasses can miss those of real films by about 2 eV either way. Silica's is 9.9 eV against a measured 8.9 (Afanas'ev and Stesmans, 2000), and MgO's barriers on GaN are 2.3 eV for holes and 0.1 for electrons, against a measured 1.2 and 2.8 (Supardan and colleagues, 2019)."], "quench_ps": 13.8, "partly_crystallised": false, "strongest_bragg_peak_of_the_cations": 0.145, "barriers_ev": {"electrons": 4.85, "holes": 1.542}, "r2scan_gap_at_one_k_point_ev": 0.988, "largest_force_left_ev_angstrom": 0.057, "structure_from_learned_potential": {"lattice_angstrom": [[9.567, 5.524, 0.0], [-9.567, 5.524, 0.0], [0.0, 0.0, 49.279]], "sites_fractional": [["Ga", 0.0044, 0.4966, 0.5713], ["Ga", 0.1637, 0.8329, 0.5717], ["Ga", 0.997, 0.0039, 0.5671], ["Ga", 0.1755, 0.3327, 0.569], ["Ga", 0.3341, 0.6704, 0.5674], ["Ga", 0.3355, 0.1687, 0.5693], ["Ga", 0.4996, 0.5031, 0.5672], ["Ga", 0.6649, 0.8288, 0.5681], ["Ga", 0.4959, 0.9939, 0.5677], ["Ga", 0.6636, 0.3305, 0.5682], ["Ga", 0.8311, 0.6613, 0.5679], ["Ga", 0.8299, 0.1629, 0.5677], ["N", 0.163, 0.6665, 0.5572], ["N", 0.3282, 0.9946, 0.5562], ["N", 0.1672, 0.1621, 0.5552], ["N", 0.3334, 0.5046, 0.5554], ["N", 0.5017, 0.8308, 0.5547], ["N", 0.5005, 0.3356, 0.556], ["N", 0.67, 0.6664, 0.5545], ["N", 0.8291, 0.9962, 0.5552], ["N", 0.6633, 0.1642, 0.5562], ["N", 0.8362, 0.4941, 0.5567], ["N", 0.9977, 0.8339, 0.5579], ["N", 0.0033, 0.3305, 0.5578], ["Ga", 0.1656, 0.6669, 0.5171], ["Ga", 0.3319, 0.9986, 0.5169], ["Ga", 0.1673, 0.1662, 0.5161], ["Ga", 0.3333, 0.5008, 0.5161], ["Ga", 0.5004, 0.8329, 0.5158], ["Ga", 0.4998, 0.3334, 0.5164], ["Ga", 0.6674, 0.6669, 0.5158], ["Ga", 0.8325, 0.9989, 0.5159], ["Ga", 0.6659, 0.1661, 0.5164], ["Ga", 0.8341, 0.4989, 0.5167], ["Ga", 0.0004, 0.8335, 0.5171], ["Ga", 0.0011, 0.3338, 0.5172], ["N", 0.0, 0.5, 0.5037], ["N", 0.1667, 0.8333, 0.5037], ["N", 0.0, 0.0, 0.5037], ["N", 0.1667, 0.3333, 0.5037], ["N", 0.3333, 0.6667, 0.5037], ["N", 0.3333, 0.1667, 0.5037], ["N", 0.5, 0.5, 0.5037], ["N", 0.6667, 0.8333, 0.5037], ["N", 0.5, 0.0, 0.5037], ["N", 0.6667, 0.3333, 0.5037], ["N", 0.8333, 0.6667, 0.5037], ["N", 0.8333, 0.1667, 0.5037], ["Ga", 0.0, 0.5, 0.464], ["Ga", 0.1667, 0.8333, 0.464], ["Ga", 0.0, 0.0, 0.464], ["Ga", 0.1667, 0.3333, 0.464], ["Ga", 0.3333, 0.6667, 0.464], ["Ga", 0.3333, 0.1667, 0.464], ["Ga", 0.5, 0.5, 0.464], ["Ga", 0.6667, 0.8333, 0.464], ["Ga", 0.5, 0.0, 0.464], ["Ga", 0.6667, 0.3333, 0.464], ["Ga", 0.8333, 0.6667, 0.464], ["Ga", 0.8333, 0.1667, 0.464], ["N", 0.1667, 0.6667, 0.451], ["N", 0.3333, 1.0, 0.451], ["N", 0.1667, 0.1667, 0.451], ["N", 0.3333, 0.5, 0.451], ["N", 0.5, 0.8333, 0.451], ["N", 0.5, 0.3333, 0.451], ["N", 0.6667, 0.6667, 0.451], ["N", 0.8333, 1.0, 0.451], ["N", 0.6667, 0.1667, 0.451], ["N", 0.8333, 0.5, 0.451], ["N", 0.0, 0.8333, 0.451], ["N", 1.0, 0.3333, 0.451], ["Ga", 0.1667, 0.6667, 0.4113], ["Ga", 0.3333, 1.0, 0.4113], ["Ga", 0.1667, 0.1667, 0.4113], ["Ga", 0.3333, 0.5, 0.4113], ["Ga", 0.5, 0.8333, 0.4113], ["Ga", 0.5, 0.3333, 0.4113], ["Ga", 0.6667, 0.6667, 0.4113], ["Ga", 0.8333, 1.0, 0.4113], ["Ga", 0.6667, 0.1667, 0.4113], ["Ga", 0.8333, 0.5, 0.4113], ["Ga", 0.0, 0.8333, 0.4113], ["Ga", 1.0, 0.3333, 0.4113], ["N", 0.0, 0.5, 0.3983], ["N", 0.1667, 0.8333, 0.3983], ["N", 0.0, 0.0, 0.3983], ["N", 0.1667, 0.3333, 0.3983], ["N", 0.3333, 0.6667, 0.3983], ["N", 0.3333, 0.1667, 0.3983], ["N", 0.5, 0.5, 0.3983], ["N", 0.6667, 0.8333, 0.3983], ["N", 0.5, 0.0, 0.3983], ["N", 0.6667, 0.3333, 0.3983], ["N", 0.8333, 0.6667, 0.3983], ["N", 0.8333, 0.1667, 0.3983], ["Ga", 0.0, 0.5, 0.3585], ["Ga", 0.1667, 0.8333, 0.3585], ["Ga", 0.0, 0.0, 0.3585], ["Ga", 0.1667, 0.3333, 0.3585], ["Ga", 0.3333, 0.6667, 0.3585], ["Ga", 0.3333, 0.1667, 0.3585], ["Ga", 0.5, 0.5, 0.3585], ["Ga", 0.6667, 0.8333, 0.3585], ["Ga", 0.5, 0.0, 0.3585], ["Ga", 0.6667, 0.3333, 0.3585], ["Ga", 0.8333, 0.6667, 0.3585], ["Ga", 0.8333, 0.1667, 0.3585], ["N", 0.1667, 0.6667, 0.3456], ["N", 0.3333, 1.0, 0.3456], ["N", 0.1667, 0.1667, 0.3456], ["N", 0.3333, 0.5, 0.3456], ["N", 0.5, 0.8333, 0.3456], ["N", 0.5, 0.3333, 0.3456], ["N", 0.6667, 0.6667, 0.3456], ["N", 0.8333, 1.0, 0.3456], ["N", 0.6667, 0.1667, 0.3456], ["N", 0.8333, 0.5, 0.3456], ["N", 0.0, 0.8333, 0.3456], ["N", 1.0, 0.3333, 0.3456], ["H", 0.3333, 1.0, 0.3249], ["H", 0.1667, 0.1667, 0.3249], ["H", 0.3333, 0.5, 0.3249], ["H", 0.5, 0.8333, 0.3249], ["H", 0.6667, 0.6667, 0.3249], ["H", 0.6667, 0.1667, 0.3249], ["H", 0.8333, 0.5, 0.3249], ["H", 0.0, 0.8333, 0.3249], ["H", 1.0, 0.3333, 0.3249], ["Ga", 0.9958, 0.5028, 0.0002], ["Ga", 0.1681, 0.8347, 0.0012], ["Ga", 0.9988, 0.9979, 0.0009], ["Ga", 0.1623, 0.3337, 0.9993], ["Ga", 0.3322, 0.6661, 0.0006], ["Ga", 0.3376, 0.1697, 0.9996], ["Ga", 0.5021, 0.507, 0.0003], ["Ga", 0.6698, 0.8405, 0.9994], ["Ga", 0.4932, 0.9902, 0.9971], ["Ga", 0.6615, 0.3333, 0.9989], ["Ga", 0.8348, 0.6676, 0.0026], ["Ga", 0.8358, 0.166, 0.0025], ["N", 0.164, 0.6668, 0.0132], ["N", 0.3352, 0.0017, 0.0126], ["N", 0.1677, 0.1673, 0.0115], ["N", 0.3291, 0.4977, 0.0127], ["N", 0.5005, 0.8329, 0.0132], ["N", 0.4982, 0.3377, 0.0135], ["N", 0.6713, 0.6746, 0.0129], ["N", 0.8369, 0.0015, 0.0146], ["N", 0.662, 0.1624, 0.0102], ["N", 0.8265, 0.4968, 0.0136], ["N", 0.0018, 0.8334, 0.0149], ["N", 0.998, 0.3374, 0.0134], ["Ga", 0.1664, 0.6667, 0.0527], ["Ga", 0.3342, 0.0004, 0.0524], ["Ga", 0.1672, 0.1669, 0.052], ["Ga", 0.3327, 0.4996, 0.0524], ["Ga", 0.5004, 0.8338, 0.0524], ["Ga", 0.4999, 0.3342, 0.0526], ["Ga", 0.6673, 0.6682, 0.0527], ["Ga", 0.8336, 0.9992, 0.0534], ["Ga", 0.6649, 0.1657, 0.0517], ["Ga", 0.8322, 0.4991, 0.0529], ["Ga", 0.0006, 0.8336, 0.0536], ["Ga", 0.0004, 0.3344, 0.0529], ["N", 0.0, 0.5, 0.0657], ["N", 0.1667, 0.8333, 0.0657], ["N", 0.0, 0.0, 0.0657], ["N", 0.1667, 0.3333, 0.0657], ["N", 0.3333, 0.6667, 0.0657], ["N", 0.3333, 0.1667, 0.0657], ["N", 0.5, 0.5, 0.0657], ["N", 0.6667, 0.8333, 0.0657], ["N", 0.5, 0.0, 0.0657], ["N", 0.6667, 0.3333, 0.0657], ["N", 0.8333, 0.6667, 0.0657], ["N", 0.8333, 0.1667, 0.0657], ["Ga", 0.0, 0.5, 0.1054], ["Ga", 0.1667, 0.8333, 0.1054], ["Ga", 0.0, 0.0, 0.1054], ["Ga", 0.1667, 0.3333, 0.1054], ["Ga", 0.3333, 0.6667, 0.1054], ["Ga", 0.3333, 0.1667, 0.1054], ["Ga", 0.5, 0.5, 0.1054], ["Ga", 0.6667, 0.8333, 0.1054], ["Ga", 0.5, 0.0, 0.1054], ["Ga", 0.6667, 0.3333, 0.1054], ["Ga", 0.8333, 0.6667, 0.1054], ["Ga", 0.8333, 0.1667, 0.1054], ["N", 0.1667, 0.6667, 0.1184], ["N", 0.3333, 1.0, 0.1184], ["N", 0.1667, 0.1667, 0.1184], ["N", 0.3333, 0.5, 0.1184], ["N", 0.5, 0.8333, 0.1184], ["N", 0.5, 0.3333, 0.1184], ["N", 0.6667, 0.6667, 0.1184], ["N", 0.8333, 1.0, 0.1184], ["N", 0.6667, 0.1667, 0.1184], ["N", 0.8333, 0.5, 0.1184], ["N", 0.0, 0.8333, 0.1184], ["N", 1.0, 0.3333, 0.1184], ["Ga", 0.1667, 0.6667, 0.1581], ["Ga", 0.3333, 1.0, 0.1581], ["Ga", 0.1667, 0.1667, 0.1581], ["Ga", 0.3333, 0.5, 0.1581], ["Ga", 0.5, 0.8333, 0.1581], ["Ga", 0.5, 0.3333, 0.1581], ["Ga", 0.6667, 0.6667, 0.1581], ["Ga", 0.8333, 1.0, 0.1581], ["Ga", 0.6667, 0.1667, 0.1581], ["Ga", 0.8333, 0.5, 0.1581], ["Ga", 0.0, 0.8333, 0.1581], ["Ga", 1.0, 0.3333, 0.1581], ["N", 0.0, 0.5, 0.1711], ["N", 0.1667, 0.8333, 0.1711], ["N", 0.0, 0.0, 0.1711], ["N", 0.1667, 0.3333, 0.1711], ["N", 0.3333, 0.6667, 0.1711], ["N", 0.3333, 0.1667, 0.1711], ["N", 0.5, 0.5, 0.1711], ["N", 0.6667, 0.8333, 0.1711], ["N", 0.5, 0.0, 0.1711], ["N", 0.6667, 0.3333, 0.1711], ["N", 0.8333, 0.6667, 0.1711], ["N", 0.8333, 0.1667, 0.1711], ["Ga", 0.0, 0.5, 0.2108], ["Ga", 0.1667, 0.8333, 0.2108], ["Ga", 0.0, 0.0, 0.2108], ["Ga", 0.1667, 0.3333, 0.2108], ["Ga", 0.3333, 0.6667, 0.2108], ["Ga", 0.3333, 0.1667, 0.2108], ["Ga", 0.5, 0.5, 0.2108], ["Ga", 0.6667, 0.8333, 0.2108], ["Ga", 0.5, 0.0, 0.2108], ["Ga", 0.6667, 0.3333, 0.2108], ["Ga", 0.8333, 0.6667, 0.2108], ["Ga", 0.8333, 0.1667, 0.2108], ["N", 0.1667, 0.6667, 0.2238], ["N", 0.3333, 1.0, 0.2238], ["N", 0.1667, 0.1667, 0.2238], ["N", 0.3333, 0.5, 0.2238], ["N", 0.5, 0.8333, 0.2238], ["N", 0.5, 0.3333, 0.2238], ["N", 0.6667, 0.6667, 0.2238], ["N", 0.8333, 1.0, 0.2238], ["N", 0.6667, 0.1667, 0.2238], ["N", 0.8333, 0.5, 0.2238], ["N", 0.0, 0.8333, 0.2238], ["N", 1.0, 0.3333, 0.2238], ["H", 0.3333, 1.0, 0.2445], ["H", 0.1667, 0.1667, 0.2445], ["H", 0.3333, 0.5, 0.2445], ["H", 0.5, 0.8333, 0.2445], ["H", 0.6667, 0.6667, 0.2445], ["H", 0.6667, 0.1667, 0.2445], ["H", 0.8333, 0.5, 0.2445], ["H", 0.0, 0.8333, 0.2445], ["H", 1.0, 0.3333, 0.2445], ["B", 0.0023, 0.4141, 0.6247], ["B", 0.4932, 0.5409, 0.7753], ["O", 0.1964, 0.3117, 0.6917], ["B", 0.9899, 0.1123, 0.7801], ["O", 0.1326, 0.5258, 0.8623], ["Mg", 0.8522, 0.1891, 0.6674], ["B", 0.5645, 0.3818, 0.7067], ["O", 0.0674, 0.1663, 0.7569], ["B", 0.19, 0.5824, 0.8873], ["B", 0.429, 0.8369, 0.6179], ["B", 0.9848, 0.9014, 0.7751], ["O", 0.0253, 0.7438, 0.8265], ["O", 0.0248, 0.7214, 0.6515], ["O", 0.1948, 0.11, 0.8702], ["O", 0.9767, 0.2651, 0.9238], ["O", 0.8344, 0.767, 0.7273], ["O", 0.3837, 0.1407, 0.6033], ["O", 0.6247, 0.0765, 0.6765], ["B", 0.9636, 0.5368, 0.9053], ["B", 0.1695, 0.7133, 0.6981], ["B", 0.1403, 0.1031, 0.8453], ["O", 0.9976, 0.0733, 0.6055], ["B", 0.0592, 0.8018, 0.6291], ["B", 0.0013, 0.2534, 0.9503], ["O", 0.586, 0.1791, 0.7572], ["O", 0.7925, 0.6881, 0.8198], ["B", 0.8275, 0.803, 0.7029], ["B", 0.1126, 0.0868, 0.7433], ["O", 0.124, 0.3222, 0.9627], ["B", 0.0837, 0.864, 0.8406], ["B", 0.4137, 0.6654, 0.9136], ["B", 0.0632, 0.0289, 0.6255], ["O", 0.9114, 0.8144, 0.6803], ["B", 0.7533, 0.3478, 0.6263], ["B", 0.8223, 0.4698, 0.7755], ["O", 0.9839, 0.202, 0.7986], ["O", 0.8529, 0.5779, 0.6849], ["O", 0.497, 0.9537, 0.6036], ["B", 0.6073, 0.8106, 0.7081], ["O", 0.4384, 0.9395, 0.96], ["O", 0.5676, 0.9078, 0.7109], ["B", 0.7702, 0.024, 0.9509], ["B", 0.8507, 0.1704, 0.9115], ["O", 0.4912, 0.0733, 0.7141], ["B", 0.0906, 0.5518, 0.7347], ["B", 0.6663, 0.6475, 0.8103], ["B", 0.3149, 0.7528, 0.66], ["Mg", 0.8067, 0.8533, 0.6533], ["O", 0.3075, 0.1843, 0.68], ["O", 0.6365, 0.3639, 0.685], ["O", 0.2222, 0.6244, 0.6497], ["O", 0.6694, 0.8, 0.6058], ["O", 0.4326, 0.8412, 0.6456], ["O", 0.0087, 0.3541, 0.6473], ["B", 0.5584, 0.0164, 0.7013], ["O", 0.7482, 0.4705, 0.6426], ["O", 0.0712, 0.7524, 0.7], ["O", 0.3845, 0.18, 0.9624], ["B", 0.4912, 0.5161, 0.9406], ["O", 0.3321, 0.5762, 0.8363], ["O", 0.8115, 0.1967, 0.8878], ["O", 0.5384, 0.545, 0.6032], ["O", 0.8618, 0.045, 0.6448], ["O", 0.3312, 0.6877, 0.9646], ["O", 0.1064, 0.5953, 0.9058], ["B", 0.9265, 0.5909, 0.9506], ["B", 0.0084, 0.84, 0.9624], ["O", 0.1423, 0.8026, 0.6088], ["B", 0.8841, 0.0839, 0.6185], ["Mg", 0.908, 0.3969, 0.8158], ["O", 0.556, 0.5008, 0.7056], ["O", 0.5068, 0.2861, 0.7265], ["O", 0.8766, 0.1494, 0.965], ["O", 0.6314, 0.3489, 0.9627], ["B", 0.1944, 0.5042, 0.8409], ["O", 0.1463, 0.5831, 0.7068], ["O", 0.9107, 0.5935, 0.9237], ["O", 0.1458, 0.8753, 0.8652], ["O", 0.9519, 0.7707, 0.7815], ["O", 0.2683, 0.3191, 0.5988], ["O", 0.7956, 0.3285, 0.7808], ["B", 0.5269, 0.1768, 0.7327], ["O", 0.9647, 0.5097, 0.9638], ["O", 0.3889, 0.5191, 0.7933], ["O", 0.6325, 0.2914, 0.6077], ["O", 0.7658, 0.0427, 0.9239], ["O", 0.795, 0.2091, 0.7392], ["O", 0.6993, 0.6593, 0.6381], ["B", 0.6263, 0.6683, 0.6144], ["O", 0.1045, 0.6564, 0.7491], ["O", 0.5257, 0.6871, 0.7202], ["O", 0.3775, 0.3324, 0.6411], ["O", 0.4749, 0.386, 0.9353], ["B", 0.2015, 0.995, 0.8818], ["O", 0.6827, 0.9112, 0.9649], ["O", 0.3134, 0.498, 0.6314], ["O", 0.4445, 0.7935, 0.9244], ["O", 0.1686, 0.1132, 0.6407], ["B", 0.8388, 0.3171, 0.8734], ["O", 0.1174, 0.4978, 0.6079], ["B", 0.3225, 0.3872, 0.6226], ["O", 0.0209, 0.4123, 0.7414], ["O", 0.9321, 0.2905, 0.6997], ["O", 0.9734, 0.9394, 0.9645], ["B", 0.9198, 0.3044, 0.7265], ["O", 0.5634, 0.6445, 0.8267], ["O", 0.5234, 0.5714, 0.9659], ["B", 0.4279, 0.5785, 0.8188], ["B", 0.7468, 0.4737, 0.6729], ["B", 0.2889, 0.2128, 0.6543], ["B", 0.5004, 0.3075, 0.9534], ["O", 0.1433, 0.8631, 0.9633], ["B", 0.252, 0.5772, 0.6245], ["B", 0.4959, 0.1873, 0.6184], ["O", 0.9236, 0.9729, 0.7854], ["Mg", 0.1205, 0.4248, 0.6824], ["B", 0.7281, 0.2387, 0.7594], ["O", 0.8827, 0.4027, 0.6121], ["O", 0.3472, 0.7011, 0.606], ["B", 0.606, 0.1542, 0.657], ["Mg", 0.9525, 0.6975, 0.7432], ["O", 0.4746, 0.5885, 0.9199], ["O", 0.4588, 0.497, 0.7492], ["O", 0.2913, 0.7965, 0.6839], ["O", 0.8208, 0.3094, 0.8472], ["O", 0.4903, 0.1358, 0.6442], ["B", 0.0776, 0.2704, 0.8189], ["O", 0.0882, 0.9846, 0.8297], ["O", 0.6292, 0.6041, 0.7834], ["B", 0.4094, 0.8061, 0.9504], ["O", 0.3225, 0.6156, 0.8922], ["O", 0.8255, 0.6155, 0.604], ["O", 0.8743, 0.4363, 0.8887], ["O", 0.1007, 0.4059, 0.822], ["Mg", 0.3111, 0.0004, 0.941], ["O", 0.816, 0.1318, 0.6041], ["O", 0.9005, 0.6943, 0.9644], ["O", 0.9954, 0.8863, 0.626], ["O", 0.8797, 0.5453, 0.7994], ["B", 0.2274, 0.2149, 0.6982], ["B", 0.763, 0.5863, 0.6277], ["B", 0.5183, 0.5614, 0.7256], ["O", 0.1438, 0.2231, 0.8349], ["B", 0.9119, 0.6901, 0.8074], ["O", 0.7258, 0.8397, 0.6927], ["O", 0.7351, 0.2511, 0.6468], ["O", 0.2565, 0.0019, 0.9056], ["B", 0.9699, 0.7206, 0.6787], ["O", 0.0826, 0.9598, 0.7542], ["O", 0.185, 0.1257, 0.7201], ["O", 0.8022, 0.5052, 0.7515]]}, "structure_after_r2scan": {"lattice_angstrom": [[9.567, 5.524, 0.0], [-9.567, 5.524, 0.0], [0.0, 0.0, 49.279]], "sites_fractional": [["Ga", 0.0046, 0.4979, 0.5717], ["Ga", 0.1662, 0.8342, 0.5717], ["Ga", 0.9979, 0.0051, 0.5678], ["Ga", 0.1774, 0.3349, 0.5697], ["Ga", 0.3345, 0.6714, 0.5676], ["Ga", 0.3373, 0.1705, 0.5701], ["Ga", 0.5009, 0.5043, 0.568], ["Ga", 0.6653, 0.8302, 0.5681], ["Ga", 0.4971, 0.9954, 0.5681], ["Ga", 0.6648, 0.3317, 0.5686], ["Ga", 0.8333, 0.6637, 0.5679], ["Ga", 0.831, 0.1644, 0.5682], ["N", 0.1638, 0.6669, 0.5571], ["N", 0.3304, 0.9969, 0.5563], ["N", 0.1683, 0.1637, 0.5558], ["N", 0.3353, 0.5062, 0.5556], ["N", 0.5019, 0.8318, 0.5547], ["N", 0.502, 0.3372, 0.5563], ["N", 0.6711, 0.6676, 0.5547], ["N", 0.8304, 0.9977, 0.5555], ["N", 0.6646, 0.1658, 0.5563], ["N", 0.8366, 0.4954, 0.5568], ["N", 1.0, 0.8361, 0.5578], ["N", 0.0048, 0.332, 0.558], ["Ga", 0.1657, 0.6669, 0.5172], ["Ga", 0.3322, 0.9991, 0.5171], ["Ga", 0.1676, 0.1664, 0.5165], ["Ga", 0.3336, 0.5011, 0.5163], ["Ga", 0.5004, 0.8331, 0.5159], ["Ga", 0.5, 0.3336, 0.5166], ["Ga", 0.6673, 0.667, 0.516], ["Ga", 0.8327, 0.9992, 0.5161], ["Ga", 0.666, 0.1663, 0.5166], ["Ga", 0.8341, 0.4989, 0.5169], ["Ga", 0.0009, 0.8341, 0.5172], ["Ga", 0.0014, 0.334, 0.5174], ["N", 0.0, 0.5, 0.5037], ["N", 0.1667, 0.8333, 0.5037], ["N", 0.0, 0.0, 0.5037], ["N", 0.1667, 0.3333, 0.5037], ["N", 0.3333, 0.6667, 0.5037], ["N", 0.3333, 0.1667, 0.5037], ["N", 0.5, 0.5, 0.5037], ["N", 0.6667, 0.8333, 0.5037], ["N", 0.5, 0.0, 0.5037], ["N", 0.6667, 0.3333, 0.5037], ["N", 0.8333, 0.6667, 0.5037], ["N", 0.8333, 0.1667, 0.5037], ["Ga", 0.0, 0.5, 0.464], ["Ga", 0.1667, 0.8333, 0.464], ["Ga", 0.0, 0.0, 0.464], ["Ga", 0.1667, 0.3333, 0.464], ["Ga", 0.3333, 0.6667, 0.464], ["Ga", 0.3333, 0.1667, 0.464], ["Ga", 0.5, 0.5, 0.464], ["Ga", 0.6667, 0.8333, 0.464], ["Ga", 0.5, 0.0, 0.464], ["Ga", 0.6667, 0.3333, 0.464], ["Ga", 0.8333, 0.6667, 0.464], ["Ga", 0.8333, 0.1667, 0.464], ["N", 0.1667, 0.6667, 0.451], ["N", 0.3333, 1.0, 0.451], ["N", 0.1667, 0.1667, 0.451], ["N", 0.3333, 0.5, 0.451], ["N", 0.5, 0.8333, 0.451], ["N", 0.5, 0.3333, 0.451], ["N", 0.6667, 0.6667, 0.451], ["N", 0.8333, 1.0, 0.451], ["N", 0.6667, 0.1667, 0.451], ["N", 0.8333, 0.5, 0.451], ["N", 0.0, 0.8333, 0.451], ["N", 1.0, 0.3333, 0.451], ["Ga", 0.1667, 0.6667, 0.4113], ["Ga", 0.3333, 1.0, 0.4113], ["Ga", 0.1667, 0.1667, 0.4113], ["Ga", 0.3333, 0.5, 0.4113], ["Ga", 0.5, 0.8333, 0.4113], ["Ga", 0.5, 0.3333, 0.4113], ["Ga", 0.6667, 0.6667, 0.4113], ["Ga", 0.8333, 1.0, 0.4113], ["Ga", 0.6667, 0.1667, 0.4113], ["Ga", 0.8333, 0.5, 0.4113], ["Ga", 0.0, 0.8333, 0.4113], ["Ga", 1.0, 0.3333, 0.4113], ["N", 0.0, 0.5, 0.3983], ["N", 0.1667, 0.8333, 0.3983], ["N", 0.0, 0.0, 0.3983], ["N", 0.1667, 0.3333, 0.3983], ["N", 0.3333, 0.6667, 0.3983], ["N", 0.3333, 0.1667, 0.3983], ["N", 0.5, 0.5, 0.3983], ["N", 0.6667, 0.8333, 0.3983], ["N", 0.5, 0.0, 0.3983], ["N", 0.6667, 0.3333, 0.3983], ["N", 0.8333, 0.6667, 0.3983], ["N", 0.8333, 0.1667, 0.3983], ["Ga", 0.0, 0.5, 0.3585], ["Ga", 0.1667, 0.8333, 0.3585], ["Ga", 0.0, 0.0, 0.3585], ["Ga", 0.1667, 0.3333, 0.3585], ["Ga", 0.3333, 0.6667, 0.3585], ["Ga", 0.3333, 0.1667, 0.3585], ["Ga", 0.5, 0.5, 0.3585], ["Ga", 0.6667, 0.8333, 0.3585], ["Ga", 0.5, 0.0, 0.3585], ["Ga", 0.6667, 0.3333, 0.3585], ["Ga", 0.8333, 0.6667, 0.3585], ["Ga", 0.8333, 0.1667, 0.3585], ["N", 0.1667, 0.6667, 0.3456], ["N", 0.3333, 1.0, 0.3456], ["N", 0.1667, 0.1667, 0.3456], ["N", 0.3333, 0.5, 0.3456], ["N", 0.5, 0.8333, 0.3456], ["N", 0.5, 0.3333, 0.3456], ["N", 0.6667, 0.6667, 0.3456], ["N", 0.8333, 1.0, 0.3456], ["N", 0.6667, 0.1667, 0.3456], ["N", 0.8333, 0.5, 0.3456], ["N", 0.0, 0.8333, 0.3456], ["N", 1.0, 0.3333, 0.3456], ["H", 0.3333, 1.0, 0.3249], ["H", 0.1667, 0.1667, 0.3249], ["H", 0.3333, 0.5, 0.3249], ["H", 0.5, 0.8333, 0.3249], ["H", 0.6667, 0.6667, 0.3249], ["H", 0.6667, 0.1667, 0.3249], ["H", 0.8333, 0.5, 0.3249], ["H", 0.0, 0.8333, 0.3249], ["H", 1.0, 0.3333, 0.3249], ["Ga", 0.9964, 0.5023, 0.0003], ["Ga", 0.1688, 0.8351, 0.0012], ["Ga", 0.9989, 0.9968, 0.001], ["Ga", 0.1629, 0.3331, 0.9996], ["Ga", 0.3328, 0.6666, 0.0004], ["Ga", 0.3389, 0.1703, 0.9998], ["Ga", 0.5016, 0.507, 0.0003], ["Ga", 0.6701, 0.8401, 0.9996], ["Ga", 0.4944, 0.991, 0.9976], ["Ga", 0.662, 0.3344, 0.9991], ["Ga", 0.8354, 0.6668, 0.0021], ["Ga", 0.8366, 0.1656, 0.0018], ["N", 0.1645, 0.6671, 0.0132], ["N", 0.3357, 0.0019, 0.0128], ["N", 0.168, 0.1663, 0.0117], ["N", 0.329, 0.4983, 0.0129], ["N", 0.5014, 0.8331, 0.0134], ["N", 0.4988, 0.3384, 0.0137], ["N", 0.6721, 0.6741, 0.0128], ["N", 0.8377, 0.0019, 0.0145], ["N", 0.6638, 0.1635, 0.0102], ["N", 0.8275, 0.4973, 0.0137], ["N", 0.0018, 0.8324, 0.0149], ["N", 0.9979, 0.3366, 0.0133], ["Ga", 0.1663, 0.6668, 0.0526], ["Ga", 0.3341, 0.0004, 0.0524], ["Ga", 0.1672, 0.1667, 0.052], ["Ga", 0.3325, 0.4997, 0.0524], ["Ga", 0.5004, 0.8337, 0.0524], ["Ga", 0.4998, 0.3343, 0.0527], ["Ga", 0.6676, 0.6683, 0.0525], ["Ga", 0.8337, 0.9995, 0.0533], ["Ga", 0.6653, 0.1658, 0.0516], ["Ga", 0.8323, 0.4993, 0.0529], ["Ga", 0.0004, 0.8333, 0.0535], ["Ga", 0.0001, 0.3343, 0.0527], ["N", 0.0, 0.5, 0.0657], ["N", 0.1667, 0.8333, 0.0657], ["N", 0.0, 0.0, 0.0657], ["N", 0.1667, 0.3333, 0.0657], ["N", 0.3333, 0.6667, 0.0657], ["N", 0.3333, 0.1667, 0.0657], ["N", 0.5, 0.5, 0.0657], ["N", 0.6667, 0.8333, 0.0657], ["N", 0.5, 0.0, 0.0657], ["N", 0.6667, 0.3333, 0.0657], ["N", 0.8333, 0.6667, 0.0657], ["N", 0.8333, 0.1667, 0.0657], ["Ga", 0.0, 0.5, 0.1054], ["Ga", 0.1667, 0.8333, 0.1054], ["Ga", 0.0, 0.0, 0.1054], ["Ga", 0.1667, 0.3333, 0.1054], ["Ga", 0.3333, 0.6667, 0.1054], ["Ga", 0.3333, 0.1667, 0.1054], ["Ga", 0.5, 0.5, 0.1054], ["Ga", 0.6667, 0.8333, 0.1054], ["Ga", 0.5, 0.0, 0.1054], ["Ga", 0.6667, 0.3333, 0.1054], ["Ga", 0.8333, 0.6667, 0.1054], ["Ga", 0.8333, 0.1667, 0.1054], ["N", 0.1667, 0.6667, 0.1184], ["N", 0.3333, 1.0, 0.1184], ["N", 0.1667, 0.1667, 0.1184], ["N", 0.3333, 0.5, 0.1184], ["N", 0.5, 0.8333, 0.1184], ["N", 0.5, 0.3333, 0.1184], ["N", 0.6667, 0.6667, 0.1184], ["N", 0.8333, 1.0, 0.1184], ["N", 0.6667, 0.1667, 0.1184], ["N", 0.8333, 0.5, 0.1184], ["N", 0.0, 0.8333, 0.1184], ["N", 1.0, 0.3333, 0.1184], ["Ga", 0.1667, 0.6667, 0.1581], ["Ga", 0.3333, 1.0, 0.1581], ["Ga", 0.1667, 0.1667, 0.1581], ["Ga", 0.3333, 0.5, 0.1581], ["Ga", 0.5, 0.8333, 0.1581], ["Ga", 0.5, 0.3333, 0.1581], ["Ga", 0.6667, 0.6667, 0.1581], ["Ga", 0.8333, 1.0, 0.1581], ["Ga", 0.6667, 0.1667, 0.1581], ["Ga", 0.8333, 0.5, 0.1581], ["Ga", 0.0, 0.8333, 0.1581], ["Ga", 1.0, 0.3333, 0.1581], ["N", 0.0, 0.5, 0.1711], ["N", 0.1667, 0.8333, 0.1711], ["N", 0.0, 0.0, 0.1711], ["N", 0.1667, 0.3333, 0.1711], ["N", 0.3333, 0.6667, 0.1711], ["N", 0.3333, 0.1667, 0.1711], ["N", 0.5, 0.5, 0.1711], ["N", 0.6667, 0.8333, 0.1711], ["N", 0.5, 0.0, 0.1711], ["N", 0.6667, 0.3333, 0.1711], ["N", 0.8333, 0.6667, 0.1711], ["N", 0.8333, 0.1667, 0.1711], ["Ga", 0.0, 0.5, 0.2108], ["Ga", 0.1667, 0.8333, 0.2108], ["Ga", 0.0, 0.0, 0.2108], ["Ga", 0.1667, 0.3333, 0.2108], ["Ga", 0.3333, 0.6667, 0.2108], ["Ga", 0.3333, 0.1667, 0.2108], ["Ga", 0.5, 0.5, 0.2108], ["Ga", 0.6667, 0.8333, 0.2108], ["Ga", 0.5, 0.0, 0.2108], ["Ga", 0.6667, 0.3333, 0.2108], ["Ga", 0.8333, 0.6667, 0.2108], ["Ga", 0.8333, 0.1667, 0.2108], ["N", 0.1667, 0.6667, 0.2238], ["N", 0.3333, 1.0, 0.2238], ["N", 0.1667, 0.1667, 0.2238], ["N", 0.3333, 0.5, 0.2238], ["N", 0.5, 0.8333, 0.2238], ["N", 0.5, 0.3333, 0.2238], ["N", 0.6667, 0.6667, 0.2238], ["N", 0.8333, 1.0, 0.2238], ["N", 0.6667, 0.1667, 0.2238], ["N", 0.8333, 0.5, 0.2238], ["N", 0.0, 0.8333, 0.2238], ["N", 1.0, 0.3333, 0.2238], ["H", 0.3333, 1.0, 0.2445], ["H", 0.1667, 0.1667, 0.2445], ["H", 0.3333, 0.5, 0.2445], ["H", 0.5, 0.8333, 0.2445], ["H", 0.6667, 0.6667, 0.2445], ["H", 0.6667, 0.1667, 0.2445], ["H", 0.8333, 0.5, 0.2445], ["H", 0.0, 0.8333, 0.2445], ["H", 1.0, 0.3333, 0.2445], ["B", 0.0088, 0.4179, 0.6247], ["B", 0.5154, 0.5467, 0.7781], ["O", 0.2196, 0.3323, 0.6943], ["B", 0.9945, 0.1166, 0.7817], ["O", 0.1468, 0.5459, 0.8599], ["Mg", 0.8579, 0.1964, 0.6679], ["B", 0.5767, 0.3989, 0.707], ["O", 0.0696, 0.1724, 0.7583], ["B", 0.195, 0.5946, 0.8857], ["B", 0.4369, 0.8394, 0.6179], ["B", 0.0006, 0.9116, 0.777], ["O", 0.0527, 0.7536, 0.8266], ["O", 0.0358, 0.7341, 0.6513], ["O", 0.2097, 0.1196, 0.8698], ["O", 0.9912, 0.2467, 0.9227], ["O", 0.8611, 0.7888, 0.7285], ["O", 0.3876, 0.1446, 0.604], ["O", 0.632, 0.0867, 0.6773], ["B", 0.9607, 0.5218, 0.9056], ["B", 0.1791, 0.7223, 0.6975], ["B", 0.1618, 0.1128, 0.8442], ["O", 0.996, 0.0774, 0.6059], ["B", 0.0766, 0.8125, 0.6286], ["B", 0.0078, 0.2442, 0.9498], ["O", 0.6009, 0.1988, 0.7571], ["O", 0.8166, 0.6908, 0.8223], ["B", 0.847, 0.8204, 0.7043], ["B", 0.1249, 0.0999, 0.7454], ["O", 0.1268, 0.3175, 0.9632], ["B", 0.1119, 0.8758, 0.84], ["B", 0.416, 0.6733, 0.9135], ["B", 0.0708, 0.043, 0.6259], ["O", 0.9222, 0.8275, 0.6804], ["B", 0.7598, 0.3568, 0.6266], ["B", 0.8455, 0.4823, 0.7759], ["O", 0.9892, 0.2057, 0.8004], ["O", 0.8633, 0.5917, 0.6845], ["O", 0.5008, 0.9573, 0.6038], ["B", 0.6238, 0.8273, 0.7109], ["O", 0.4418, 0.9439, 0.9608], ["O", 0.577, 0.9196, 0.7122], ["B", 0.7764, 0.0169, 0.9504], ["B", 0.8681, 0.1509, 0.9098], ["O", 0.5004, 0.0852, 0.7149], ["B", 0.1047, 0.5632, 0.7339], ["B", 0.6878, 0.6452, 0.8133], ["B", 0.3248, 0.758, 0.66], ["Mg", 0.8003, 0.8587, 0.6564], ["O", 0.3081, 0.1872, 0.6808], ["O", 0.6457, 0.3798, 0.685], ["O", 0.2289, 0.6312, 0.6495], ["O", 0.6682, 0.8035, 0.6056], ["O", 0.4445, 0.8432, 0.6456], ["O", 0.0141, 0.3574, 0.6473], ["B", 0.5665, 0.0271, 0.7023], ["O", 0.7578, 0.4818, 0.6425], ["O", 0.0837, 0.7651, 0.6994], ["O", 0.388, 0.1831, 0.9629], ["B", 0.4858, 0.5162, 0.9405], ["O", 0.3506, 0.5628, 0.84], ["O", 0.8327, 0.1753, 0.8855], ["O", 0.5447, 0.5481, 0.6039], ["O", 0.8585, 0.0465, 0.6451], ["O", 0.3309, 0.6923, 0.9646], ["O", 0.1037, 0.5925, 0.9044], ["B", 0.9254, 0.5854, 0.9501], ["B", 0.009, 0.8382, 0.9619], ["O", 0.1542, 0.8017, 0.6085], ["B", 0.8822, 0.0862, 0.6188], ["Mg", 0.9241, 0.4011, 0.8164], ["O", 0.5722, 0.5204, 0.7069], ["O", 0.5178, 0.3011, 0.7263], ["O", 0.8785, 0.1465, 0.9643], ["O", 0.6328, 0.3568, 0.9634], ["B", 0.2122, 0.5106, 0.8409], ["O", 0.1514, 0.5895, 0.7053], ["O", 0.9071, 0.5821, 0.9234], ["O", 0.1708, 0.8879, 0.865], ["O", 0.9702, 0.7809, 0.7828], ["O", 0.2752, 0.3248, 0.5991], ["O", 0.8109, 0.3383, 0.7812], ["B", 0.5388, 0.1924, 0.7328], ["O", 0.9642, 0.5062, 0.9641], ["O", 0.4097, 0.5158, 0.7964], ["O", 0.6373, 0.2987, 0.6083], ["O", 0.7809, 0.0261, 0.9231], ["O", 0.8072, 0.2234, 0.7389], ["O", 0.7082, 0.6704, 0.6381], ["B", 0.6312, 0.6739, 0.6145], ["O", 0.128, 0.6722, 0.7478], ["O", 0.5506, 0.7076, 0.7247], ["O", 0.3833, 0.335, 0.6416], ["O", 0.4741, 0.3878, 0.9354], ["B", 0.2181, 0.0065, 0.8814], ["O", 0.6839, 0.9097, 0.9652], ["O", 0.3183, 0.5007, 0.6324], ["O", 0.4548, 0.8016, 0.9253], ["O", 0.1593, 0.1368, 0.6428], ["B", 0.8524, 0.3006, 0.8741], ["O", 0.1246, 0.5002, 0.6081], ["B", 0.3287, 0.391, 0.6232], ["O", 0.0346, 0.4243, 0.7412], ["O", 0.9471, 0.2966, 0.6998], ["O", 0.9711, 0.9353, 0.9649], ["B", 0.9337, 0.3152, 0.7264], ["O", 0.5824, 0.628, 0.8309], ["O", 0.5152, 0.5693, 0.9661], ["B", 0.4477, 0.5673, 0.8224], ["B", 0.7569, 0.4871, 0.6728], ["B", 0.2884, 0.2206, 0.6557], ["B", 0.502, 0.3116, 0.9535], ["O", 0.1451, 0.8652, 0.9635], ["B", 0.2583, 0.5808, 0.6247], ["B", 0.5007, 0.1935, 0.6191], ["O", 0.9338, 0.978, 0.7874], ["Mg", 0.1326, 0.4311, 0.6822], ["B", 0.7421, 0.2539, 0.7593], ["O", 0.8897, 0.41, 0.6122], ["O", 0.3545, 0.7032, 0.6062], ["B", 0.6133, 0.1633, 0.6576], ["Mg", 0.9755, 0.7137, 0.7443], ["O", 0.4656, 0.5863, 0.92], ["O", 0.4828, 0.5099, 0.7516], ["O", 0.3032, 0.8039, 0.6838], ["O", 0.8407, 0.3114, 0.8481], ["O", 0.4966, 0.1432, 0.6449], ["B", 0.0931, 0.2778, 0.8189], ["O", 0.1169, 0.9954, 0.8286], ["O", 0.6514, 0.611, 0.7861], ["B", 0.4137, 0.8112, 0.9508], ["O", 0.3278, 0.6346, 0.892], ["O", 0.8364, 0.6294, 0.6042], ["O", 0.8721, 0.4032, 0.8931], ["O", 0.119, 0.4141, 0.8219], ["Mg", 0.3148, 0.0045, 0.9413], ["O", 0.8149, 0.1359, 0.6046], ["O", 0.903, 0.6917, 0.964], ["O", 0.0259, 0.9055, 0.6243], ["O", 0.9055, 0.5554, 0.7998], ["B", 0.2406, 0.2278, 0.7003], ["B", 0.7729, 0.5979, 0.6278], ["B", 0.5389, 0.5786, 0.7283], ["O", 0.1626, 0.2312, 0.8341], ["B", 0.9357, 0.6985, 0.8084], ["O", 0.7424, 0.8579, 0.6954], ["O", 0.7422, 0.2621, 0.6475], ["O", 0.2646, 0.0123, 0.9062], ["B", 0.9816, 0.734, 0.6784], ["O", 0.1018, 0.9765, 0.757], ["O", 0.2017, 0.1427, 0.7227], ["O", 0.827, 0.52, 0.752]]}, "definitions": "The barrier for holes is the channel's valence edge less the insulator's, and that for electrons is the insulator's conduction edge less the channel's. By our own rule, the glass's valence edge passes over one filled level for every 20 anions, which in oxides usually puts it 0.2 to 0.7 eV under the highest, and with nitrogen can put it further. Its conduction edge passes over up to as many empty levels that are spread over fewer than ten atoms.", "run_times": ["r²SCAN and HSE06 on the channel's crystal (4 atoms): 11 s on 16 vCPUs (Intel Xeon).", "melt, quench and vibrations of the glass with PET-MAD, 6 runs (130 atoms): 1,581 to 2,892 s each on 4 vCPUs (AMD EPYC, Intel Xeon).", "r²SCAN relaxation of the glass in the DFT code, 6 runs (130 atoms): 589 to 1,254 s each on 16 vCPUs (Intel Xeon).", "levels of the glass in the DFT code, once with HSE06 and twice with dielectric-dependent PBE0, 6 runs (130 atoms): 321 to 657 s each on 16 vCPUs (Intel Xeon).", "melt and quench of the insulator on the channel with PET-MAD, 10 runs (319 atoms): 983 to 3,381 s each on 16 vCPUs (AMD EPYC, Intel Xeon).", "r²SCAN relaxation of the stack in the DFT code, 10 runs (409 atoms): 457 to 1,528 s each on 16 vCPUs (Intel Xeon)."]}